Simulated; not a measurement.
{"formula": "PbCePa2O8", "space_group": "I-4m2", "property": "spin–orbit splittings at the band edges", "method": {"name": "r²SCAN with spin–orbit coupling", "program": "dft", "known_error": "In our tests on 11 semiconductors with no atom heavier than tellurium, r²SCAN's split-off energies were typically 5% under the measured ones (in Carrier and Wei, arXiv:cond-mat/0403409), while its gaps are usually too narrow, and its spin splittings have had only one test against measurement (Sakano et al., arXiv:1205.3005)."}, "notes": ["The bands, and so the gap, were made self-consistent with spin–orbit coupling, with no atom moved.", "Coordinates of k are in the reciprocal axes of the conventional cell.", "The remaining notes are on the crystal's structure and ground state.", "Few compounds of Pa have been made, so a missing competing phase is likelier than usual.", "Where empty 5f levels set the gap, that in r²SCAN can be far narrower than a hybrid functional's, and we haven't tested it against measurement."], "structure": {"cell": {"a": 5.5, "c": 10.855}, "sites": [["Pb", "2a", 0, 0, 0], ["Ce", "2c", 0, 0.5, 0.25], ["Pa", "2b", 0, 0, 0.5], ["Pa", "2d", 0, 0.5, 0.75], ["O", "16j", 0.2294, 0.2393, 0.6299]], "relaxed_in": "r²SCAN", "starting_structure": "a calculated one from the Alexandria database"}, "values": {"r²SCAN_gap_without_the_coupling_eV": 0.43, "r²SCAN_gap_with_the_coupling_eV": 0.33, "valence_top_at": "zone-boundary point k = (0.5, 0.5, 0.5)", "conduction_bottom_at": "Γ", "valence_spin_splitting_meV": 12, "conduction_spin_splitting_meV": 0, "conduction_spin_splitting_coefficient_α_eV_Å": "under 0.05"}, "ground_state": {"method": "r²SCAN", "program": "dft", "energy_above_hull_meV_per_atom": 23, "magnetic_order": "none"}, "notes_on_the_results": {"notes": ["Without the coupling, neither edge is a threefold level that lies clear of the other bands, so no split-off energy is given.", "Spins at the valence edge: the band's two branches lie 12 meV apart, with their spins along [0 0 1]. The edge is a valley away from the k-points at which time reversal makes them meet, so it has no linear coefficient.", "Spins at the conduction edge: the band's two branches lie within 1 meV of each other. Near Γ they have no splitting that is linear in k, or one with a coefficient under 0.05 eV Å. The fit gives about 0.009, which is too small to be resolved here."]}, "run_times": {"this_property": ["r²SCAN+SOC single point with band energies (12 atoms, 5×5×5 k-mesh, with a search for the band edges over many further k-points): 11 s on 16 vCPUs (AMD EPYC)."]}}